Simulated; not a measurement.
{"formula": "TlCdFe2Cl8", "space_group": "P1", "property": "effective masses", "method": {"name": "r²SCAN+U+rVV10 without spin–orbit coupling or phonons, as the bare bands' conductivity masses, averaged over each edge's carriers at 300 K", "program": "The DFT code and BoltzTraP2 26.3.1"}, "notes": ["A carrier's mass is the harmonic mean over directions.", "The distance to the next band is the least at one k-point, among the states within 0.1 eV of the edge.", "A density-of-states mass is that of one band with both spins which would hold as many carriers.", "The moments are held in their order, which a real crystal may have lost at 300 K. Another order, even of nearly the same energy, can halve or double a heavy mass.", "Values are capped at 50 mₑ. A heavier mass is only rough, and the interpolation's noise can make it far too light.", "These masses can depend strongly on the U, and with the same U two codes differed by a quarter in one of our tests. Real carriers in such a crystal may hop as small polarons, which are left out.", "Coordinates of k are in the reciprocal axes of the conventional cell.", "The remaining notes are on the crystal's structure and ground state.", "In our tests on five chlorides and bromides, the gap in r²SCAN with a U was up to 1.5 eV too narrow.", "r²SCAN+U+rVV10 can choose the wrong magnetic order, or give one to a crystal that really has none.", "With a U, an order of the d orbitals can distort a crystal far more than it really does."], "caution": "Some of these results are doubtful; see the notes after them.", "values": {"electron_mass_mₑ": 15, "electron_masses_by_direction_mₑ": {"at 7° from the normal to the ac plane": 7.4, "at 4° from a": 15, "normal to the ab plane": "over 50"}, "electron_density_of_states_mass_mₑ": 10, "effective_density_of_conduction_states_at_300_K_per_cm3": 8.2e+20, "conduction_bottom_at": "near k = (0.3, −0.37, 0.42)", "distance_to_the_next_conduction_band_of_its_spin_eV": 0.04, "distance_to_the_conduction_bottom_of_the_other_spin_eV": 1.97, "hole_mass_mₑ": 16, "hole_masses_by_direction_mₑ": {"at 2° from [1−10]": 6.2, "at 5° from [110]": "over 50", "at 5° from the normal to the ab plane": "over 50"}, "hole_density_of_states_mass_mₑ": 7.3, "effective_density_of_valence_states_at_300_K_per_cm3": 4.9e+20, "valence_top_at": "zone-boundary point k = (0, 0.5, 0.5)", "distance_to_the_next_valence_band_of_its_spin_eV": 1.07, "distance_to_the_valence_top_of_the_other_spin_eV": 0.88}, "structure": {"cell": {"a": 6.178, "b": 6.194, "c": 9.169, "alpha": 82.39, "beta": 83.02, "gamma": 71.15}, "sites": [["Tl", "1a", 0, 0, 0], ["Cd", "1a", 0.0131, 0.9516, 0.4752], ["Fe", "1a", 0.3813, 0.3244, 0.2656], ["Fe", "1a", 0.6047, 0.5426, 0.7053], ["Cl", "1a", 0.2224, 0.6726, 0.7074], ["Cl", "1a", 0.2559, 0.2037, 0.4999], ["Cl", "1a", 0.2738, 0.7282, 0.2686], ["Cl", "1a", 0.3494, 0.2416, 0.0384], ["Cl", "1a", 0.7122, 0.6134, 0.9062], ["Cl", "1a", 0.7178, 0.1628, 0.6978], ["Cl", "1a", 0.7423, 0.6927, 0.495], ["Cl", "1a", 0.7845, 0.2419, 0.2764]], "relaxed_in": "r²SCAN+U+rVV10 (U = 2.5 eV on Fe)", "starting_structure": "a calculated one from the Alexandria database"}, "ground_state": {"method": "r²SCAN+U+rVV10", "program": "dft", "energy_above_hull_meV_per_atom": 69, "magnetic_order": "ferrimagnetic", "kind_of_order_is_decided_in_this_method": false}, "notes_on_the_results": {"notes": ["Electrons, whose edge lies at a point near k = (0.3, −0.37, 0.42): 7.38 mₑ at 7° from the normal to the ac plane, 14.9 at 4° from a and 1100 normal to the ab plane, with a harmonic mean of 14.7. Their density-of-states mass, that of one band with both spins which would hold as many carriers as all their valleys do, is 10.2 mₑ. At the edge's own wavevector, the next band of its spin lies 0.14 eV higher. Among the states within 0.1 eV of the edge, that vertical distance falls to about 0.04 eV. The other spin's edge lies about 1.97 eV higher.", "Holes, whose edge lies at the zone-boundary point k = (0, 0.5, 0.5): 6.16 mₑ at 2° from [1−10], 58 at 5° from [110] and 160 at 5° from the normal to the ab plane, with a harmonic mean of 16.1. Their density-of-states mass, that of one band with both spins which would hold as many carriers as all their valleys do, is 7.27 mₑ. At the edge's own wavevector, the next band of its spin lies 1.14 eV lower. Among the states within 0.1 eV of the edge, that vertical distance falls to about 1.07 eV. The other spin's edge lies about 0.88 eV lower.", "HSE06 puts the conduction bottom at zone-boundary point k = (0.5, 0.5, 0), so the electrons' masses may differ from these.", "The remaining notes are on the crystal's structure and ground state.", "The crystal's relaxation began in space group C2/m with 12 atoms in the primitive cell, and didn't keep that symmetry.", "The magnetic order is undecided, since the lowest states are too close to rank with confidence.", "Against the structure on which the magnetic orders were first compared, the lowest one's relaxation strains the crystal by up to 1.2% and shifts atoms by up to 0.35 Å."], "on_the_method": {"known_error": "We have no test on magnets or on bands as narrow as its electrons' and holes', whose masses depend strongly on the functional and the U, and whose real carriers often hop as small polarons."}}, "run_times": {"this_property": ["r²SCAN+U+rVV10 single point with band energies, 5 runs (12 atoms, 120 k-points, spin-polarised): from 50 s (bands at 1 k-point) to 2.9 min (bands at 320 k-points) on 16 vCPUs (Intel Xeon), summing to 9.1 min.", "BoltzTraP2, band interpolation and Boltzmann transport (12 atoms, 6 bands, 353 irreducible k-points): 3 s on 4 vCPUs (AMD EPYC).", "Together these used 2.4 vCPU-hours."]}}